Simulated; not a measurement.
{"formula": "Pd7SnAs2", "space_group": "I4/mmm", "property": "electric field gradients and quadrupole couplings", "method": {"name": "r²SCAN", "program": "dft", "known_error": "In our tests on 74 crystals, 83 quadrupole couplings of various elements lay typically 10% from the measured ones, and within 25% four times in five, though small ones can be far off."}, "notes": ["Spin–orbit coupling is left out, which can move the gradients at and beside Sn. In our tests it moved some heavy elements' by next to nothing, and Bi's in Bi₂Se₃ by over half."], "caution": "Some of these results are doubtful; see the notes after them.", "structure": {"cell": {"a": 4.057, "c": 19.985}, "sites": [["Pd", "2a", 0, 0, 0], ["Pd", "4d", 0, 0.5, 0.25], ["Pd", "8g", 0, 0.5, 0.1], ["Sn", "2b", 0, 0, 0.5], ["As", "4e", 0, 0, 0.1727]], "relaxed_in": "r²SCAN", "starting_structure": "a calculated one from the Alexandria database"}, "values": {"sites": null}, "ground_state": {"method": "r²SCAN", "program": "dft", "energy_above_hull_meV_per_atom": 18, "magnetic_order": "none"}, "notes_on_the_results": {"notes": ["The gradients are for atoms at rest. Vzz is the tensor's principal value of largest size, in 10²¹ V/m², and η its asymmetry. C_Q is the size of eQVzz/h, for ⁷⁵As, which has spin 3/2 and Q = +311 mb (Stone, IAEA, INDC(NDS)-0833, 2021). A site's number counts its element's sites in the structure's order. None is given as a value, since a gradient at As didn't settle.", "The gradient at As didn't settle, since its Vzz of about −0.11 changes by 0.18 on a coarser mesh of k-points.", "Vzz at other sites: Pd1 −5.41, Pd2 +0.79, Pd3 −1.81 (with η = 0.89, so of unsure sign), Sn −2.13. Vzz at Pd is unsure, since it's what is left of large parts that cancel, on which our codes have disagreed.", "At another element's site that isn't called unsure, a coarser mesh of k-points may change the gradient by up to a quarter, or by 0.04 × 10²¹ V/m² where it is small."]}, "run_times": {"this_property": ["r²SCAN single point with electric field gradients (10 atoms, 2,352 k-points): 15 s on 16 vCPUs (AMD EPYC).", "r²SCAN single point with electric field gradients (10 atoms, 1,152 k-points): 53 s on 4 vCPUs (AMD EPYC).", "Together these used 7.5 vCPU-minutes."]}}